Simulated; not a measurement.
{"formula": "CaScZn2", "space_group": "P4/mmm", "property": "Bader charges", "method": {"name": "r²SCAN, with Bader's analysis of the density", "program": "our DFT code", "known_error": "In our tests on over 100 crystals, our DFT code's and VASP's mean charges of an element differed by 0.01 e in the median, and by about 0.3 e at most, in perchlorates, where our DFT code's match a calculation with all the electrons."}, "notes": ["A Bader charge is not an oxidation state: in a salt it's usually smaller, and in an alloy it also counts how the atoms share the space.", "Our own script averages the atoms' charges, and gives any maximum of the density on a bond between two like atoms of a non-metal or metalloid to those atoms.", "Electrons between the atoms, as in an electride, count as an atom's unless the density has a maximum there."], "values": {"mean_charges_e": {"Ca": 1.3, "Sc": 1.44, "Zn": -1.37}, "mean_basin_volumes_Å3": {"Ca": 15.1, "Sc": 12.7, "Zn": 28.3}}, "structure": {"cell": {"a": 3.481, "c": 6.972}, "sites": [["Ca", "1a", 0, 0, 0], ["Sc", "1b", 0, 0, 0.5], ["Zn", "2h", 0.5, 0.5, 0.2911]], "relaxed_in": "r²SCAN", "starting_structure": "a calculated one from the Alexandria database"}, "ground_state": {"method": "r²SCAN", "program": "our DFT code", "energy_above_hull_meV_per_atom": 12, "magnetic_order": "none"}, "run_times": {"this_property": ["Our DFT code, r²SCAN single point with Bader charges (4 atoms, 2,560 k-points): 17 s on 4 vCPUs (AMD EPYC)."]}}